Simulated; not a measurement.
{"formula": "SrFe4Sn6", "space_group": "Fmm2", "property": "relaxed structure and formation energy", "method": {"name": "r²SCAN", "program": "dft", "known_error": "On magnetic metals in our tests, it missed measured formation enthalpies by 0.08 eV per atom and volumes by 2% on average. Its competing phases and elements may have used any of our builds. Put on one zero, their energies agreed within 0.13 meV per atom in nine of ten, but about one magnetic run in fifty ended in another state."}, "notes": ["The values with spin–orbit coupling rest on a further run, with no atom moved and the spins started along c. All the others leave it out.", "The hull is built from a list of measured and predicted phases of these elements, in the same method. Most of those were relaxed by a learned potential and then loosely by DFT, which in a few left the potential's cell as it was.", "In our tests the cohesive energies of 22 transition metals missed by 0.4 eV per atom on average, and a compound carries its elements' errors in proportion.", "The states at the Fermi level are averaged over about 0.1 eV.", "A label such as Fe1 counts that element's sites, in the structure's order.", "Our list of phases has no other structure of this formula, so none was compared.", "r²SCAN puts the magnetic metals Cr, Fe and Co too low in energy beside many of their compounds, so one that has been made can seem unstable, most of all where that element is among its competing phases. In our tests, the formation energies of CoSb, Co₂P, Zr₂Co, HfCo₂, FeGe, FeSi and Cr₃Si lay about 0.1 to 0.2 eV per atom above measured ones, but those of Pt's alloys with Cr or Fe (CrPt₃, FePt, FePt₃ and Fe₃Pt) lay about as far below. r²SCAN puts grey tin, the reference for Sn, about 0.1 eV per atom too far below white tin, the metal (against the real difference in Mehl et al., arXiv:2010.07168). So a metal's formation energy can be about 0.1 eV too high for each Sn atom, as our fit to measured intermetallics also finds, with a wide scatter. That changes its energy above the hull only where elemental Sn is a competing phase.", "r²SCAN can give a metal moments that are too large, or that the real one lacks, and can choose the wrong order."], "values": {"formation_energy_eV_per_atom": -0.006, "energy_above_hull_meV_per_atom": 159, "cohesive_energy_eV_per_atom": 3.64, "band_gap_eV": 0.0, "states_at_fermi_level_per_eV_per_atom": 0.4, "unenhanced_sommerfeld_coefficient_mJ_per_K2_per_mol_of_atoms": 0.94, "density_g_per_cm3": 7.2, "volume_Å3_per_atom": 21.46, "magnetic_order": "ferromagnetic", "kind_of_order_is_decided_in_this_method": true, "net_moment_μB_per_formula_unit": 9.87, "formation_energy_with_spin_orbit_eV_per_atom": -0.005, "band_gap_with_spin_orbit_eV": 0.0, "states_at_fermi_level_with_spin_orbit_per_eV_per_atom": 0.42, "dimensions_of_bonding": 3, "is_polar": true, "nearest_neighbours_Å": {"Fe–Fe": 2.43, "Fe–Sn": 2.57, "Sr–Sn": 3.41}, "neighbours": {"Sr": "12 Sn at 3.41 to 3.67 Å and 4 Fe at 3.66 Å", "Fe1": "2 Fe at 2.43 Å, 6 Sn at 2.57 to 2.73 Å and 1 Sr at 3.66 Å [1 more Fe at 3.08 Å]", "Fe2": "3 Fe (2 at 2.43 and 1 at 2.49 Å), 6 Sn at 2.66 to 2.94 Å and 1 Sr at 3.66 Å", "Sn1": "4 Fe (2 at 2.68 and 2 at 2.94 Å), 4 Sn (2 at 3.18 and 2 at 3.29 Å) and 2 Sr at 3.52 Å", "Sn2": "4 Fe (1 at 2.57, 1 at 2.72 and 2 at 2.79 Å), 2 Sn at 3.18 Å and 2 Sr at 3.42 and 3.67 Å [4 more Sn at 3.58 to 3.65 Å]", "Sn3": "4 Fe (1 at 2.66, 2 at 2.73 and 1 at 2.82 Å), 2 Sn at 3.29 Å and 2 Sr at 3.41 and 3.53 Å"}, "lowest_mixture_of_other_formulas": [{"formula": "Fe", "share_of_atoms": 0.364}, {"formula": "Sn", "share_of_atoms": 0.364}, {"formula": "SrSn2", "space_group": "P6_3mc", "share_of_atoms": 0.273, "formation_energy_eV_per_atom": -0.604, "structure_is_by_analogy": true}], "energy_above_that_mixture_meV_per_atom": 159}, "structure": {"cell": {"a": 9.592, "b": 10.329, "c": 9.53}, "sites": [["Sr", "4a", 0, 0, 0], ["Fe", "8c", 0, 0.149, 0.4456], ["Fe", "8d", 0.1297, 0, 0.5941], ["Sn", "8b", 0.25, 0.25, 0.0085], ["Sn", "8c", 0, 0.2099, 0.7232], ["Sn", "8d", 0.1882, 0, 0.304]], "relaxed_in": "r²SCAN", "before_relaxation": {"source": "a calculated one from the Alexandria database", "space_group": "Cm", "cell": {"a": 9.568, "b": 9.706, "c": 6.722, "beta": 134.23}, "sites": [["Sr", "2a", 0, 0, 0], ["Fe", "2a", 0.2618, 0, 0.6931], ["Fe", "2a", 0.5711, 0, 0.2933], ["Fe", "4b", 0.0776, 0.3458, 0.0098], ["Sn", "2a", 0.5225, 0, 0.6321], ["Sn", "2a", 0.894, 0, 0.3746], ["Sn", "4b", 0.2522, 0.2465, 0.5048], ["Sn", "4b", 0.2882, 0.1898, 0.9998]]}}, "notes_on_the_results": {"notes": ["DFT reaches this structure both by itself and after a learned potential has taken the relaxation's first steps. No distortion of lower symmetry was looked for, except any that an order of spins or orbitals brings, so the crystal may be unstable against one.", "The crystal's relaxation began in space group Cm with 11 atoms in the primitive cell, and ended within 0.03 Å of the higher symmetry of space group Fmm2.", "The formation energy is relative to fcc Sr (ferromagnetic in r²SCAN, unlike the real metal; the moments lower that metal by about 8 meV per Sr atom), ferromagnetic bcc Fe and grey Sn."]}, "run_times": {"relaxation_and_ground_state": ["The learned potential PET-OMat, first guess at the structure, which DFT may not use (11 atoms): 13 s on 4 vCPUs (AMD EPYC).", "r²SCAN single point, 5 runs (11 atoms): from 19 s (128 k-points, light settings) to 50 s (128 k-points, spin-polarised, light settings) on 4 vCPUs (Intel Xeon), summing to 3.0 min.", "r²SCAN single point, 12 runs (spin-polarised): from 9 s to 42 s (both of those: 22 atoms, 64 k-points, light settings) on 16 vCPUs, summing to 5.0 min.", "r²SCAN relaxation, 11 runs (spin-polarised): from 18 s (11 atoms, 4×4×4 k-mesh, 2 steps) to 6.2 min (22 atoms, 96 k-points, 10 steps) on 16 vCPUs, summing to 31 min.", "r²SCAN single point with band energies (11 atoms, 432 k-points, bands at 171 k-points, spin-polarised): 40 s on 16 vCPUs (AMD EPYC).", "r²SCAN single point with density of states (11 atoms, 75 k-points, 600-point k-mesh for the density of states, spin-polarised): 27 s on 16 vCPUs (Intel Xeon).", "r²SCAN+SOC single point with density of states (11 atoms, 75 k-points, 600-point k-mesh for the density of states): 59 s on 16 vCPUs (AMD EPYC).", "Together these used 10 vCPU-hours."]}}